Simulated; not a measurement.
{"formula": "Ag3CrCl7", "space_group": "Cm", "property": "relaxed structure and formation energy", "method": {"name": "r²SCAN+U+rVV10 (U = 1 eV on Cr)", "program": "dft", "known_error": "On oxides and halides with a U in our tests, it missed measured formation enthalpies by 0.03 eV per atom and volumes by 2% on average. Its competing phases and elements may have used any of our builds. Put on one zero, their energies agreed within 0.13 meV per atom in nine of ten, but about one magnetic run in fifty ended in another state."}, "notes": ["A learned potential took the relaxation's first steps, and DFT finished it. No distortion of lower symmetry was looked for, except any that an order of spins or orbitals brings, so the crystal may be unstable against one.", "The hull is built from a list of measured and predicted phases of these elements, in the same method. Most of those were relaxed by a learned potential and then loosely by DFT, which in a few left the potential's cell as it was.", "The energies of the metals with a U, and of O₂, F₂ and Cl₂, each have a shift that is fitted to measured formation enthalpies.", "The states at the Fermi level are averaged over about 0.1 eV.", "A label such as Ag1 counts that element's sites, in the structure's order.", "The formation energy is relative to fcc Ag, Cr's fitted energy and Cl₂'s fitted energy.", "Our list of phases has no other structure of this formula, so none was compared.", "r²SCAN+U+rVV10 can choose the wrong magnetic order, or give one to a crystal that really has none."], "caution": "Some of these results are doubtful; see the notes after them.", "structure": {"cell": {"a": 10.02, "b": 8.253, "c": 7.186, "beta": 117.72}, "sites": [["Ag", "2a", 0, 0, 0], ["Ag", "4b", 0.0687, 0.2373, 0.5401], ["Cr", "2a", 0.437, 0, 0.8297], ["Cl", "2a", 0.2194, 0, 0.8735], ["Cl", "2a", 0.6524, 0, 0.7496], ["Cl", "2a", 0.9385, 0, 0.3174], ["Cl", "4b", 0.0512, 0.3027, 0.0807], ["Cl", "4b", 0.3282, 0.2009, 0.5618]], "relaxed_in": "r²SCAN+U+rVV10 (U = 1 eV on Cr)", "before_relaxation": {"source": "a calculated one from the Alexandria database", "space_group": "Cm", "cell": {"a": 10.444, "b": 8.084, "c": 8.011, "beta": 118.41}, "sites": [["Ag", "2a", 0, 0, 0], ["Ag", "4b", 0.0641, 0.2292, 0.5374], ["Cr", "2a", 0.4285, 0, 0.7941], ["Cl", "2a", 0.2239, 0, 0.8363], ["Cl", "2a", 0.6349, 0, 0.7242], ["Cl", "2a", 0.9543, 0, 0.3026], ["Cl", "4b", 0.0468, 0.3021, 0.0277], ["Cl", "4b", 0.3241, 0.2074, 0.555]]}}, "values": {"formation_energy_eV_per_atom": -0.82, "energy_above_hull_meV_per_atom": 79, "band_gap_eV": 0.0, "states_at_fermi_level_per_eV_per_atom": 0.42, "unenhanced_sommerfeld_coefficient_mJ_per_K2_per_mol_of_atoms": 1.0, "density_g_per_cm3": 3.94, "volume_Å3_per_atom": 23.91, "magnetic_order": "ferromagnetic", "kind_of_order_is_decided_in_this_method": false, "net_moment_μB_per_formula_unit": 2.66, "dimensions_of_bonding": 3, "is_polar": true, "nearest_neighbours_Å": {"Cr–Cl": 2.3, "Ag–Cl": 2.48}, "neighbours": {"Ag1": "5 Cl (4 at 2.56 to 2.74 and 1 at 3.09 Å) [distorted AgCl₅ square pyramid]", "Ag2": "6 Cl (4 at 2.48 to 2.55, 1 at 2.91 and 1 at 3.27 Å)", "Cr": "6 Cl at 2.30 to 2.48 Å [CrCl₆ octahedron, angles 86 to 93°]", "Cl1": "1 Cr at 2.34 Å and 3 Ag (1 at 2.74 and 2 at 2.91 Å)", "Cl2": "1 Cr at 2.48 Å and 3 Ag (2 at 2.55 and 1 at 3.09 Å)", "Cl3": "3 Ag (2 at 2.48 and 1 at 2.62 Å)", "Cl4": "1 Cr at 2.30 Å and 2 Ag at 2.56 and 3.27 Å", "Cl5": "1 Cr at 2.39 Å and 2 Ag at 2.54 and 2.55 Å"}, "shortest_distances_of_other_pairs_Å": {"Ag–Cr": 3.65, "Ag–Ag": 3.92}, "lowest_mixture_of_other_formulas": [{"formula": "Ag3Cl4", "space_group": "P-1", "share_of_atoms": 0.636, "formation_energy_eV_per_atom": -0.596, "structure_is_by_analogy": true}, {"formula": "CrCl3", "space_group": "R-3", "share_of_atoms": 0.364, "formation_energy_eV_per_atom": -1.428, "structure_is_from": "the Materials Project"}], "energy_above_that_mixture_meV_per_atom": 79}, "notes_on_the_results": {"notes": ["Through its 5 Cl, Ag1 shares edges with 2 Ag, and corners with 4 Ag (Ag–Cl–Ag 95 to 108°) and 4 Cr. Through its 6 Cl, Ag2 shares edges with 2 Ag and 2 Cr, and corners with 5 Ag (Ag–Cl–Ag 95 to 161°) and 1 Cr. Through its 6 Cl, Cr shares edges with 4 Ag, and corners with 6 Ag.", "The magnetic order is undecided, since the lowest states are too close to rank with confidence.", "Occupations of the d shells' natural orbitals, out of 1 for each spin, with U = 1 eV on Cr: Cr, majority 0.98 × 3, 0.39, 0.37 and minority 0.26, 0.24, 0.09, 0.08 × 2.", "The electrons with a U may settle in several states, and this is the lowest that a search found in this cell.", "Its Fermi level lies about 0.5 eV below a gap of about 1.1 eV, with 1 hole between them for every 11 atoms.", "The crystal comes out as a metal with its U, which suits insulators: a U favours moments, and an order of charges or orbitals that would open a gap can be missed."]}, "run_times": {"relaxation_and_ground_state": ["The learned potential PET-OMat, first guess at the structure, which DFT may not use (11 atoms): 7 s on 4 vCPUs (Intel Xeon).", "r²SCAN+U+rVV10 single point, 13 runs (11 atoms): from 17 s (24 k-points, spin-polarised, light settings) to 56 s (36 k-points, spin-polarised) on 4 vCPUs (Intel Xeon), summing to 8.1 min.", "r²SCAN+U+rVV10 single point, 21 runs (spin-polarised): from 10 s (11 atoms, 100 k-points, light settings) to 89 s (22 atoms, 180 k-points) on 16 vCPUs, summing to 10 min.", "r²SCAN+U+rVV10 search for the lowest filling of the orbitals, 2 runs (11 atoms, 12 k-points, spin-polarised, light settings): 35 to 37 s each on 4 vCPUs (Intel Xeon).", "r²SCAN+U+rVV10 relaxation, 2 runs (11 atoms, 144 k-points, spin-polarised): 41 s (2 steps) and 44 s (9 steps) on 16 vCPUs.", "r²SCAN+U+rVV10 single point with band energies, 2 runs (11 atoms, 360 k-points, spin-polarised): 76 s (bands at 39 k-points) and 82 s (bands at 222 k-points) on 16 vCPUs (Intel Xeon).", "Together these used 4.5 vCPU-hours."]}}